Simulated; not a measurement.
{"material": "amorphous In₆₅Sn₁₅Zn₁₄Si₆ oxide", "family": "amorphous oxide semiconductors", "design": {"base": "In", "second": "Sn", "second_percent": 15, "third": "Zn", "third_percent": 14, "fourth": "Si", "fourth_percent": 6}, "nominal_atomic_percent": {"In": 25.64, "O": 60.55, "Si": 2.37, "Sn": 5.92, "Zn": 5.52}, "method": "One cell of this glass, which learned potentials quenched from the melt and DFT then relaxed. One cell's values scatter about the glass's. Springs kept the hot anions from pairing. So fast a quench leaves more disorder than a real glass has, and the composition may really crystallise or unmix. VASP then calculated the cells in r²SCAN+rVV10 at one k-point, without spin. A cell counts as relaxed if no force is over 0.15 eV/Å. A learned potential proposes how the ions follow a strain or a field, and directions in which it slides are pinned. That can leave one cell's modulus a fifth too high. The moduli are Voigt's averages, an upper bound. Neighbours are counted within 1.32 times the cation's usual distance to its three nearest anions, and their means are over the cations. The mean bond length averages each kind of bond's median. The formation energy is from the elements' crystals and molecules, whose runs had their own cutoff and k-meshes, with no correction. The electrons' responses are plain r²SCAN's. ε∞ is from our DFT code, by perturbation theory on a 3×3×3 mesh, with the cells as VASP had relaxed them. The ions' part of κ is VASP's, with Born charges from a finite field at one k-point. The spectrum is VASP's, of independent electrons on a 3×3×3 mesh, with the empty bands raised by HSE06's shift. Tauc's line is fitted where α is 30,000 to 200,000 per cm, and no gap is given where it ends well below the cells' lowest transitions. The index is at 633 nm, from our DFT code's ε∞, with that spectrum's dispersion.", "check_against_measurements": {"summary": "Against measurements on dense films and bulk glasses of oxides and oxynitrides, this method's mean error, and its root-mean-square error in a change, were: density 1% low and 5% (45 cases); Young's modulus 18% low and 21% (29 cases); index 1% high and 3% (34 cases); dielectric constant κ 3% low and 37% (76 cases); Tauc gap 13% low and 23% (31 cases, and 1 with no value). Over amorphous materials of all sorts, they were 1% high and 2% for 50 bond lengths, and 1% high and 13% for 53 coordination numbers. No formation energy or thermal conductivity was compared. Those cases had ε∞ from VASP's finite field at one k-point, so the index and κ with our DFT code's ε∞ haven't been compared with measurements.", "properties": {"density": {"bar": "met", "least_change_taken_as_resolved": "12%"}, "Young's modulus": {"bar": "missed, with an error in a change of 21% (23% among films), against a bar of 11% and 64% for predicting no change", "least_change_taken_as_resolved": "26%"}, "refractive index": {"bar": "missed, with an error in a change of 4.1% among films, against a bar of 3.5% and 19% for predicting no change", "least_change_taken_as_resolved": "7%"}, "dielectric constant κ": {"bar": "missed, with an error in a change of 37% (45% among films), against a bar of 15% and 90% for predicting no change", "least_change_taken_as_resolved": "57%"}, "mean bond length": {"bar": "missed, with an error in a change of 2.7% among films, against a bar of 2% and 22% for predicting no change", "least_change_taken_as_resolved": "4%"}, "mean coordination number": {"bar": "missed, with an error in a change of 13% (15% among films), against a bar of 10% and 69% for predicting no change", "least_change_taken_as_resolved": "17%"}}}, "atoms_in_the_cell": {"In": 26, "O": 62, "Si": 3, "Sn": 6, "Zn": 5}, "density_g_per_cm3": 6.48, "youngs_modulus_gpa": 118.158, "mean_coordination": 5.5, "mean_bond_length_angstrom": 2.102, "formation_energy_ev_per_atom": -1.87, "static_dielectric_constant": 14.568, "refractive_index": 2.119, "bulk_modulus_gpa": 97.781, "shear_modulus_gpa": 45.494, "electronic_dielectric_constant": 4.261, "hse06_gap_between_levels_at_gamma_ev": 2.314, "failures": [], "structure_from_the_learned_potential": {"cubic_cell_side_angstrom": 10.962, "positions_angstrom": {"In": [[0.25, 6.693, 5.956], [8.505, 1.45, 8.365], [0.324, 1.398, 10.024], [7.307, 9.623, 2.813], [6.604, 0.069, 5.779], [2.914, 4.751, 6.369], [0.169, 4.698, 8.66], [1.667, 1.716, 6.606], [3.828, 4.482, 3.247], [3.134, 3.587, 9.379], [8.801, 10.255, 10.819], [7.073, 3.354, 4.578], [3.55, 8.736, 5.856], [5.933, 1.475, 10.838], [3.875, 9.922, 0.674], [1.868, 7.592, 3.056], [5.847, 6.571, 5.039], [2.939, 1.983, 1.06], [0.905, 4.728, 1.081], [0.232, 9.787, 7.879], [10.473, 7.505, 0.014], [5.329, 6.605, 8.546], [3.716, 6.314, 0.428], [8.332, 4.163, 10.26], [3.55, 10.951, 8.176], [5.629, 3.038, 7.418]], "O": [[10.389, 9.427, 0.952], [1.86, 0.234, 0.54], [1.544, 9.712, 3.026], [7.6, 6.666, 6.441], [1.462, 2.916, 10.748], [1.646, 6.353, 7.691], [5.397, 10.267, 7.422], [6.841, 2.533, 9.075], [3.808, 2.068, 7.93], [4.497, 0.726, 1.66], [7.502, 5.186, 3.623], [2.231, 5.283, 10.4], [8.823, 10.115, 4.418], [10.731, 2.649, 5.616], [8.068, 5.574, 0.913], [2.357, 8.962, 7.734], [4.416, 4.715, 7.998], [1.644, 3.611, 7.786], [10.075, 1.118, 0.808], [4.755, 7.303, 6.709], [2.161, 3.247, 2.509], [5.772, 2.012, 5.603], [5.108, 5.817, 2.119], [5.684, 6.13, 10.555], [7.485, 0.151, 1.245], [1.369, 5.242, 4.939], [9.708, 7.03, 4.472], [6.908, 8.245, 4.465], [9.93, 10.96, 9.125], [7.433, 4.067, 6.561], [0.217, 1.182, 3.449], [4.496, 0.019, 10.028], [9.801, 2.91, 9.198], [8.184, 7.818, 2.03], [7.369, 2.948, 0.748], [5.867, 8.775, 1.206], [5.838, 10.635, 3.947], [10.446, 4.272, 2.713], [1.58, 8.118, 5.109], [7.653, 5.455, 8.756], [0.792, 8.156, 9.474], [9.829, 5.349, 7.134], [10.167, 8.301, 6.85], [2.526, 2.902, 5.138], [8.372, 1.964, 3.716], [4.399, 3.013, 10.941], [10.96, 6.732, 1.873], [8.311, 1.18, 6.384], [0.177, 0.043, 6.086], [6.276, 8.369, 9.203], [7.269, 10.818, 9.319], [10.369, 5.341, 10.449], [2.458, 5.763, 2.222], [8.65, 8.189, 10.251], [3.006, 10.793, 5.921], [7.679, 9.515, 7.053], [4.652, 4.864, 5.127], [3.497, 7.434, 9.474], [4.031, 7.662, 4.119], [5.497, 3.149, 3.012], [1.488, 0.579, 8.428], [3.171, 8.161, 1.356]], "Si": [[8.191, 5.368, 7.225], [6.648, 9.651, 8.331], [2.117, 7.612, 8.674]], "Sn": [[0.4, 10.852, 1.891], [0.797, 3.41, 4.071], [8.577, 8.351, 5.6], [9.707, 0.992, 4.924], [9.148, 6.101, 2.758], [7.108, 7.381, 0.274]], "Zn": [[6.525, 4.488, 1.799], [4.929, 7.777, 2.524], [5.17, 1.318, 3.384], [1.396, 10.146, 4.864], [8.544, 1.814, 1.824]]}}, "structure_relaxed_by_dft": {"cubic_cell_side_angstrom": 10.934, "positions_angstrom": {"In": [[0.255, 6.685, 5.94], [8.481, 1.447, 8.343], [0.323, 1.395, 9.997], [7.278, 9.603, 2.803], [6.577, 0.058, 5.758], [2.92, 4.773, 6.357], [0.182, 4.683, 8.648], [1.692, 1.714, 6.581], [3.804, 4.465, 3.253], [3.13, 3.575, 9.354], [8.769, 10.224, 10.786], [7.025, 3.354, 4.557], [3.562, 8.716, 5.841], [5.919, 1.47, 10.817], [3.85, 9.889, 0.681], [1.847, 7.562, 3.05], [5.855, 6.541, 5.006], [2.928, 1.975, 1.063], [0.895, 4.711, 1.073], [0.244, 9.767, 7.854], [10.453, 7.489, 0.017], [5.348, 6.565, 8.515], [3.714, 6.28, 0.421], [8.308, 4.154, 10.236], [3.544, 10.913, 8.166], [5.614, 3.024, 7.394]], "O": [[10.354, 9.402, 0.956], [1.841, 0.23, 0.521], [1.554, 9.691, 3.001], [7.587, 6.655, 6.423], [1.457, 2.917, 10.72], [1.667, 6.338, 7.655], [5.37, 10.206, 7.394], [6.824, 2.535, 9.056], [3.806, 2.052, 7.919], [4.464, 0.71, 1.672], [7.465, 5.199, 3.639], [2.209, 5.283, 10.345], [8.809, 10.098, 4.4], [10.701, 2.66, 5.612], [8.052, 5.558, 0.921], [2.373, 8.944, 7.719], [4.413, 4.697, 7.982], [1.652, 3.602, 7.754], [10.043, 1.126, 0.806], [4.738, 7.248, 6.682], [2.131, 3.23, 2.498], [5.741, 1.994, 5.579], [5.09, 5.801, 2.124], [5.681, 6.08, 10.532], [7.452, 0.155, 1.236], [1.376, 5.246, 4.907], [9.686, 7.02, 4.46], [6.895, 8.235, 4.455], [9.901, 10.927, 9.1], [7.415, 4.054, 6.541], [0.208, 1.191, 3.442], [4.496, 0.009, 10.009], [9.779, 2.905, 9.176], [8.165, 7.81, 2.02], [7.347, 2.939, 0.746], [5.842, 8.755, 1.19], [5.8, 10.59, 3.935], [10.394, 4.267, 2.714], [1.581, 8.11, 5.099], [7.631, 5.445, 8.733], [0.804, 8.128, 9.451], [9.817, 5.336, 7.12], [10.143, 8.281, 6.846], [2.534, 2.916, 5.114], [8.346, 1.974, 3.717], [4.392, 3.009, 10.921], [0.002, 6.722, 1.882], [8.279, 1.176, 6.366], [0.176, 0.051, 6.069], [6.269, 8.331, 9.188], [7.236, 10.796, 9.296], [10.334, 5.329, 10.429], [2.445, 5.734, 2.207], [8.631, 8.158, 10.212], [3.001, 10.779, 5.905], [7.666, 9.492, 7.041], [4.662, 4.832, 5.12], [3.518, 7.412, 9.452], [4.023, 7.624, 4.115], [5.465, 3.14, 2.993], [1.489, 0.581, 8.411], [3.142, 8.122, 1.341]], "Si": [[8.178, 5.354, 7.201], [6.629, 9.617, 8.314], [2.135, 7.59, 8.653]], "Sn": [[0.392, 10.83, 1.889], [0.786, 3.411, 4.061], [8.564, 8.342, 5.587], [9.68, 1.001, 4.919], [9.116, 6.085, 2.754], [7.088, 7.358, 0.271]], "Zn": [[6.486, 4.468, 1.772], [4.904, 7.761, 2.512], [5.123, 1.313, 3.404], [1.399, 10.135, 4.836], [8.519, 1.818, 1.831]]}}, "run_times": ["r²SCAN response to a field in our DFT code, 4 runs (101 to 102 atoms): 28 to 46 s each on one H100."]}